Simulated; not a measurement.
{"formula": "Cu2Nb8O21", "space_group": "C2/m", "property": "electric field gradients and quadrupole couplings", "method": {"name": "r²SCAN", "program": "dft", "known_error": "In our tests on 74 crystals, 83 quadrupole couplings of various elements lay typically 10% from the measured ones, and within 25% four times in five, though small ones can be far off."}, "notes": ["The gradients are for atoms at rest. Vzz is the tensor's principal value of largest size. A coupling is the size of eQVzz/h, for the isotope's tabulated quadrupole moment Q (Stone, IAEA, INDC(NDS)-0833, 2021). A site's number counts its element's sites in the structure's order.", "The remaining notes are on the crystal's structure and ground state.", "r²SCAN binds monovalent Cu in oxides too weakly against divalent Cu and the metal, by about 0.1 eV for each Cu atom in our test against measurement. So it makes Cu₂O unstable against CuO and Cu, though the real one is stable.", "r²SCAN puts Cu's and Ag's filled d levels too high, so such a compound's gap is typically 0.8 to 1.5 eV too narrow, and can close."], "caution": "Some of these results are doubtful; see the notes after them.", "structure": {"cell": {"a": 10.574, "b": 6.433, "c": 10.192, "beta": 100.25}, "sites": [["Cu", "4g", 0, 0.2497, 0], ["Nb", "4i", 0.0015, 0, 0.6857], ["Nb", "4i", 0.2445, 0, 0.9353], ["Nb", "4i", 0.3008, 0, 0.2725], ["Nb", "4i", 0.3797, 0, 0.666], ["O", "2c", 0, 0, 0.5], ["O", "4i", 0.0508, 0, 0.8899], ["O", "4i", 0.2028, 0, 0.7248], ["O", "4i", 0.3368, 0, 0.4898], ["O", "4i", 0.4119, 0, 0.8909], ["O", "8j", 0.0461, 0.3144, 0.688], ["O", "8j", 0.1579, 0.1838, 0.3129], ["O", "8j", 0.2297, 0.3197, 0.8927]], "relaxed_in": "r²SCAN", "starting_structure": "a measured one from the Crystallography Open Database"}, "values": {"sites": {"Cu": {"Vzz_1e21_V_per_m2": 4.59, "asymmetry": 0.71, "Vzz_axis": "at 65° to its shortest bond (to O)", "isotope": "63Cu", "quadrupole_coupling_size_MHz": 24.4, "highest_NQR_line_MHz": 13.2}, "Nb1": {"Vzz_1e21_V_per_m2": 3.94, "asymmetry": 0.97, "isotope": "93Nb", "quadrupole_coupling_size_MHz": 30.4, "highest_NQR_line_MHz": 4.67}, "Nb2": {"Vzz_1e21_V_per_m2": -4.78, "asymmetry": 0.25, "isotope": "93Nb", "quadrupole_coupling_size_MHz": 37.0, "highest_NQR_line_MHz": 6.13}, "Nb3": {"Vzz_1e21_V_per_m2": -5.28, "asymmetry": 0.55, "isotope": "93Nb", "quadrupole_coupling_size_MHz": 40.9, "highest_NQR_line_MHz": 6.64}, "Nb4": {"Vzz_1e21_V_per_m2": -2.87, "asymmetry": 0.83, "isotope": "93Nb", "quadrupole_coupling_size_MHz": 22.2, "highest_NQR_line_MHz": 3.49}, "O1": {"Vzz_1e21_V_per_m2": 2.12, "asymmetry": 0.31, "isotope": "17O", "quadrupole_coupling_size_MHz": 1.31, "highest_NQR_line_MHz": 0.386}, "O2": {"Vzz_1e21_V_per_m2": -2.17, "asymmetry": 0.28, "isotope": "17O", "quadrupole_coupling_size_MHz": 1.34, "highest_NQR_line_MHz": 0.397}, "O3": {"Vzz_1e21_V_per_m2": -7.1, "asymmetry": 0.37, "isotope": "17O", "quadrupole_coupling_size_MHz": 4.4, "highest_NQR_line_MHz": 1.29}, "O4": {"Vzz_1e21_V_per_m2": 1.35, "asymmetry": 0.29, "isotope": "17O", "quadrupole_coupling_size_MHz": 0.835, "highest_NQR_line_MHz": 0.247}, "O5": {"Vzz_1e21_V_per_m2": -3.14, "asymmetry": 0.48, "isotope": "17O", "quadrupole_coupling_size_MHz": 1.94, "highest_NQR_line_MHz": 0.56}, "O6": {"Vzz_1e21_V_per_m2": -4.25, "asymmetry": 0.2, "isotope": "17O", "quadrupole_coupling_size_MHz": 2.63, "highest_NQR_line_MHz": 0.784}, "O7": {"Vzz_1e21_V_per_m2": -3.94, "asymmetry": 0.31, "isotope": "17O", "quadrupole_coupling_size_MHz": 2.44, "highest_NQR_line_MHz": 0.718}, "O8": {"Vzz_1e21_V_per_m2": -3.01, "asymmetry": 0.55, "isotope": "17O", "quadrupole_coupling_size_MHz": 1.86, "highest_NQR_line_MHz": 0.531}}}, "ground_state": {"method": "r²SCAN", "program": "dft", "energy_above_hull_meV_per_atom": 12, "magnetic_order": "none"}, "notes_on_the_results": {"notes": ["By Löwdin's projections, Cu's d orbitals hold 9.74 electrons, and dxy + dx²−y² − (dxz + dyz)/2 − dz² is −0.06, with z along the axis of Vzz. These counts move charge from anions to cations, so they compare only between sites with like neighbours, and to about 0.03 electron. A positive imbalance makes Vzz more positive, but uneven p orbitals, which aren't counted, often outweigh it.", "Where the asymmetry is near 1, Vzz's sign and axis say little."]}, "run_times": {"this_property": ["r²SCAN single point with electric field gradients (31 atoms, 108 k-points): 21 s on 16 vCPUs (Intel Xeon).", "r²SCAN single point (31 atoms, 108 k-points): 23 s on 16 vCPUs (Intel Xeon).", "Together these used 12 vCPU-minutes."]}}